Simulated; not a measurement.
{"formula": "Sn3(P2O7)2", "space_group": "P-1", "property": "orbital make-up of the electronic states", "method": {"name": "r²SCAN+rVV10, with Löwdin's projections of the states", "program": "our DFT code", "known_error": "In our tests on 61 crystals, our DFT code and VASP agreed within 0.05 eV on a centre and 1 point on a share nine times in ten, but another choice of orbitals often changes a share by 10 to 60% of itself, and typically moves a centre by 0.1 eV, or by 0.3 for an early metal's d and 0.7 for a metal's p."}, "notes": ["Our DFT code projects the states on free atoms' orbitals, made orthogonal by Löwdin's method, and our own script averages over energy, so counts and shares are approximate.", "A shell's centre is the mean energy of the middle 80% of its filled states, over all its element's atoms, and its marks are the means around their 10% and 90% points. Its count includes its share of the bonds, so a formally empty shell has one too.", "Energies are from the valence-band top, and states are counted down to −12 eV, or −17 for Sn 5s. A shell may have gaps between its marks, so its centre is a mean and needn't be a level. Weight in a distant band can pull a mark far out, and the centre too.", "The shares of the highest filled and the lowest empty state are means over any states that are degenerate with them. Those within 0.3 eV can differ, since a flatter band nearby can outweigh that state.", "The rest of the states lies in shells that aren't named, such as most elements' outer s, or in no orbital, as between the atoms.", "These states are calculated without spin–orbit coupling, which would split Sn 5p.", "The remaining notes are on the crystal's structure and ground state.", "The gap in r²SCAN+rVV10 is typically 20 to 30% too narrow, by our tests."], "caution": "Some of these results are doubtful; see the notes after them.", "values": {"filled_shells": {"Sn 5s": {"electrons_per_atom": 1.3, "centre_eV": -3.94, "lower_mark_eV": -9.6, "upper_mark_eV": -0.2}, "Sn 5p": {"electrons_per_atom": 1.0, "centre_eV": -4.69, "lower_mark_eV": -8.4, "upper_mark_eV": -0.4}, "P 3p": {"electrons_per_atom": 1.1, "centre_eV": -6.47, "lower_mark_eV": -10.5, "upper_mark_eV": -3.3}, "O 2p": {"electrons_per_atom": 5.0, "centre_eV": -4.03, "lower_mark_eV": -8.1, "upper_mark_eV": -1.6}}, "shares_within_0.3_eV_of_the_valence_band_top_percent": {"Sn 5s": 40, "O 2p": 40, "Sn 5p": 16, "P 3p": 1, "the rest": 2}, "shares_within_0.3_eV_of_the_conduction_band_bottom_percent": {"Sn 5s": 45, "O 2p": 16, "P 3p": 6, "Sn 5p": 5, "the rest": 28}, "shares_of_the_highest_filled_state_percent": {"O 2p": 42, "Sn 5s": 39, "Sn 5p": 16, "the rest": 2}, "shares_of_the_lowest_empty_state_percent": {"Sn 5s": 45, "O 2p": 14, "Sn 5p": 6, "P 3p": 6, "the rest": 29}}, "structure": {"cell": {"a": 5.483, "b": 6.984, "c": 9.005, "alpha": 90.8, "beta": 83.34, "gamma": 68.28}, "sites": [["Sn", "1a", 0, 0, 0], ["Sn", "2i", 0.1545, 0.6077, 0.3292], ["P", "2i", 0.2354, 0.6446, 0.7178], ["P", "2i", 0.3462, 0.3079, 0.9602], ["O", "2i", 0.0742, 0.5802, 0.6139], ["O", "2i", 0.0682, 0.852, 0.7987], ["O", "2i", 0.1938, 0.1801, 0.9073], ["O", "2i", 0.2343, 0.4181, 0.1101], ["O", "2i", 0.3218, 0.4731, 0.8357], ["O", "2i", 0.3558, 0.8135, 0.0604], ["O", "2i", 0.4908, 0.6437, 0.6332]], "relaxed_in": "r²SCAN+rVV10", "starting_structure": "a calculated one from the Alexandria database"}, "ground_state": {"method": "r²SCAN+rVV10", "program": "our DFT code", "energy_above_hull_meV_per_atom": 47, "magnetic_order": "none"}, "notes_on_the_results": {"notes": ["What a shell has below the lowest energy that is counted, as in the 2s bands of N, O and F, is left out, so its count can be short. That limit may run through a band here, so the marks and centres of P 3p may depend on it.", "The remaining notes are on the crystal's structure and ground state.", "Another structure of this formula, one from the Materials Project in space group P2_1/c, lies 15 meV per atom below the crystal."]}, "run_times": {"this_property": ["Our DFT code, r²SCAN+rVV10 single point with density of states (21 atoms, 60 k-points, 693-point k-mesh for the density of states): 44 s on 16 vCPUs (AMD EPYC)."]}}